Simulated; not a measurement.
{"formula": "CdC6O4Cl2·3H2O", "space_group": "C2/c", "property": "effective masses", "method": {"name": "r²SCAN+rVV10 without spin–orbit coupling or phonons, as the bare bands' conductivity masses, averaged over each edge's carriers at 300 K", "program": "The DFT code and BoltzTraP2 26.3.1"}, "notes": ["A carrier's mass is the harmonic mean over directions.", "The distance to the next band is the least at one k-point, among the states within 0.1 eV of the edge.", "Coordinates of k are in the reciprocal axes of the conventional cell.", "The remaining notes are on the crystal's structure and ground state.", "The gap of an oxide of Zn, Cd, In or tetravalent Sn in r²SCAN+rVV10 is often half the real one."], "caution": "Some of these results are doubtful; see the notes after them.", "values": {"electron_mass_mₑ": 5.1, "electron_masses_by_direction_mₑ": {"at 7° from the normal to the ab plane": 2.3, "at 7° from a": 10, "along b": 22}, "electron_density_of_states_mass_mₑ": 5.3, "effective_density_of_conduction_states_at_300_K_per_cm3": 3.1e+20, "conduction_bottom_at": "zone-boundary point k = (0, 1, 0)", "distance_to_the_next_conduction_band_eV": 0.0, "hole_mass_mₑ": 5.4, "hole_masses_by_direction_mₑ": {"normal to the bc plane": 2.8, "along b": 6.0, "along c": 33}, "hole_density_of_states_mass_mₑ": 8.6, "effective_density_of_valence_states_at_300_K_per_cm3": 6.4e+20, "valence_top_at": "zone-boundary point k = (0.5, 0.5, −0.5)", "distance_to_the_next_valence_band_eV": 0.0}, "structure": {"cell": {"a": 4.727, "b": 14.462, "c": 14.026, "beta": 91.37}, "sites": [["Cd", "4e", 0, 0.1089, 0.25], ["H", "8f", 0.1244, 0.2004, 0.7896], ["H", "8f", 0.1015, 0.4981, 0.8552], ["H", "8f", 0.1839, 0.0706, 0.6929], ["C", "8f", 0.0369, 0.3197, 0.4813], ["C", "8f", 0.0624, 0.2462, 0.4178], ["C", "8f", 0.2006, 0.325, 0.5655], ["O", "4e", 0, 0.8386, 0.25], ["O", "8f", 0.0995, 0.2331, 0.1533], ["O", "8f", 0.1644, 0.3837, 0.6298], ["O", "8f", 0.2155, -0.0065, 0.173], ["Cl", "8f", 0.2239, 0.4014, 0.0405]], "relaxed_in": "r²SCAN+rVV10", "starting_structure": "a measured one from the Crystallography Open Database"}, "ground_state": {"method": "r²SCAN+rVV10", "program": "dft", "energy_above_hull_meV_per_atom": 218, "magnetic_order": "none"}, "notes_on_the_results": {"notes": ["The remaining notes are on the crystal's structure and ground state.", "Its volume ends 5% smaller than in the measured structure from which it began. The calculation leaves out thermal and zero-point expansion."], "on_the_method": {"known_error": "We have no test on bands as narrow as its electrons' and holes', whose masses depend strongly on the functional, and whose real carriers often hop as small polarons."}}, "run_times": {"this_property": ["r²SCAN+rVV10 single point with band energies, 6 runs (44 atoms, 24 k-points): from 9 s (bands at 1 k-point) to 60 s (bands at 320 k-points) on 16 vCPUs (AMD EPYC), summing to 3.4 min.", "BoltzTraP2, band interpolation and Boltzmann transport (44 atoms, 4 bands, 512 irreducible k-points): 4 s on 4 vCPUs (Intel Xeon).", "Together these used 55 vCPU-minutes."]}}